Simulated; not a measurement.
{"film": "amorphous In–Zn oxide (In:Zn = 5:1)", "defect": "an oxygen vacancy", "series": "Oxygen vacancies in amorphous In–Zn oxide (In:Zn = 5:1), from site to site", "method": "Plane-wave PAW DFT in our DFT code, at the one k-point (¼, ¼, ¼) and at the film's own fixed lattice. r²SCAN found the structures, with the middle of a smooth cutoff at 330 eV in the searches and then at 540 eV. HSE06, DD-PBE0 and HISS are single points at those structures, at 510 eV. DD-PBE0 has 1/ε∞ = 0.244 of exact exchange, by the film's calculated ε∞, and HISS is a double range-separated hybrid. An even number of electrons was relaxed without spin, and then tested for a lower magnetic state in r²SCAN, but in the hybrids only at saddles with a narrow gap. \"HSE06, relaxed\" is no single point, but has each structure converged again in HSE06. At each charge DFT relaxed starting structures about the site, and for a full shell that stayed there a learned potential proposed more. The lowest form at the site was taken, which needn't be the lowest in the cell. Where hops were searched, it then settled, step by step, into any lower minimum that it reaches with its electrons kept, either over less than 0.2 eV or, if that minimum is no hop away, by a way no higher than its lowest hop. Values are for the settled form unless they say otherwise. A vacancy lies at that O site of the perfect film which is left over when all O are matched to those by the least movement, so it can move while trapped electrons stay on some of the same metals. An ionised one often settles at another site, and its main level then includes that move. Annealing, which wasn't done, would let an ionised one find lower sites and the glass close up further about it, and so raise its levels. A formation energy has the Fermi level at the conduction edge, counts O from ½O₂ and H from ½H₂ at rest, and has Kumagai and Oba's correction for a charge's images. A level (q/q′) is the Fermi level at which those charges tie. Levels are counted from the same method's conduction edge in the perfect cell, with its atoms at rest, so a negative one is in the gap and a positive one in the band. That edge is at Γ, from a 2×2×2 mesh. Electrons that spread over more than a quarter of the atoms are the band's, and give no value. Atoms' shares and charges, lengths and harmonic wavenumbers are r²SCAN's. A free energy adds the ideal gas and three modes for each atom that comes or goes, and no other change in the film's vibrations or edges. To see whether the glass itself had relaxed, each full shell's form was undone, with any missing O put back in the best of up to 25 holes. A form one hop away wasn't, and may include such a gain. It's the end of one of the lowest few hops, and others may end lower. In, Ga and Zn count as bonded to O within 2.65, 2.35 and 2.5 Å, and to H within 2.45, 2.2 and 2.25. A bond to O is broken or made if it passes that by 0.15 Å on both sides. Coordinates are in Å from the O, the vacant site, the H or the middle of two H.", "film's_making": "The film is modelled by 7 cubic, periodic and stoichiometric cells of 174 atoms, with no surface and no hydrogen of their own. A learned potential cooled each from a melt, at 30 K/ps from 1,900 to 700 K, at no pressure. Most compositions were cooled more slowly, but those like this one then tend to crystallise. 1 more of this film's cells was dropped for beginning to crystallise. r²SCAN relaxed the cells to zero pressure, though a cube keeps a shear stress of about 1 GPa, and aged them: it put a vacancy (neutral, and +2) or a proton at each O, or a hydride beside each metal atom, relaxed, undid that and relaxed again, and kept any form that was over 0.04 eV lower with no O–O or metal–metal bond. A wider search can still find lower ones. A sputtered or ALD film isn't made so, and its structure may differ.", "known_errors": "At 34 sites r²SCAN's search was repeated with twice the effort and another seed. Of their 60 forms, 49 kept their energy within 0.05 eV. Seven came out lower, by up to 0.4 eV (about 30% of r²SCAN's gap), and four higher, by up to 0.75. Forms in five compositions were relaxed again in cells eight times as large, in r²SCAN at the lower cutoff and with no new search. Some bare vacancies then gave their electrons to the band, and fell by 0.4 to 1.5 eV (30% of r²SCAN's gap or more), so the small cell can hold forms that a film wouldn't. They were all three neutral ones whose filled level lay within 0.3 eV of the conduction edge, three of 13 from there to 0.7, and seven of nine at +1 within 0.6, but none of 13 deeper forms. With electrons kept at the defect, 39 levels moved by 0.05 eV (root mean square; 4% of that gap), and 81 formation energies by 0.06, but 20 others, in which more than five atoms move over 0.5 Å, by 0.18 (15%). At the same structures, 16 r²SCAN levels differed in VASP by 0.04 eV, and 40 formation energies by 0.07 (root mean squares; 3 and 5% of the gap). From each method's conduction edge, 29 levels lay on average 0.57 eV higher in r²SCAN than in the RPA with G₀W₀'s edge, and 0.40 higher in HSE06 (19 and 14% of G₀W₀'s gap). DD-PBE0's and HISS's differed from the RPA's by 2 and 5% of it (root mean squares), though their gaps are 17% wider. Where the ionised vacancy barely stays at its site, how far it settles depends on the search. ", "lab_check": "We found no measured thermodynamic level or formation energy of this defect in an amorphous film, so those and their trends with composition are unchecked. In crystalline ZnO, each method makes the vacancy deep, with no stable +1 charge, as is observed. Its filled level's depth there was 32% (1.0 eV) less than its absorption peak's energy in HSE06, which misses our bar of 0.8 eV, and 9 to 11% less in DD-PBE0 and HISS. With no bar set, 53 neutral vacancies' filled levels in amorphous InGaZnO₄ were compared with the mean optical depths of states in two sorts of transistor, which were put down to vacancies only by comparison with DFT. On average HSE06's were 17 and 31% too shallow, DD-PBE0's 36 and 13% too deep, and HISS's within 15%. HSE06's gap of amorphous InGaZnO₄ is 21% under measured ones, and DD-PBE0's and HISS's are 8 to 9% over.", "cell": {"atoms": "In60 Zn12 O102", "side_Å": 13.25, "film's_density_g/cm³": 6.63}, "site": "cell 4, site 150 (In3), an O that was chosen at random, apart from its cell's others", "that_O_in_the_perfect_film": {"its_metals_(and_how_many_O_each_has)": "In at 2.02 Å (4 O), In at 2.05 Å (5 O), In at 2.10 Å (6 O)", "Bader_charge_e": -1.28, "electron's_potential_energy_over_the_mean_at_O_eV": -0.07, "atoms_within_3.5_Å_xyz": "O 0.00 0.00 0.00; In 0.41 -0.02 -1.97; In -1.59 -0.96 0.87; In 1.53 -0.20 1.42; O -0.44 -0.68 2.77; O -0.99 -2.90 0.17; O 1.79 -2.30 1.05; O -3.02 0.60 0.45; O 1.35 1.72 2.27; O -1.28 0.87 -2.75; O 0.84 3.07 -0.16; O 0.80 -2.09 -2.30; O 3.19 0.69 0.41; O 1.95 1.06 -2.65"}, "cell's_gap_eV": {"r²SCAN": 0.75, "HSE06": 1.75, "DD-PBE0": 2.38, "HISS": 2.64, "HSE06, relaxed": 1.83}, "calculated_static_permittivity_in_the_correction": 15.4, "charges": [{"charge": "+2", "starting_structures": "28, of which 6 went to another place or bonding", "film's_change": {"furthest_move": "In by 1.54 Å", "move_over_0.5_Å": "2 In, 2 Zn and 3 O", "bonds_broken": "2 In–O and 2 Zn–O", "bonds_made": "5 In–O and 2 Zn–O"}, "atoms_within_3.5_Å_xyz": "In 1.54 -0.20 1.66; O -1.28 0.35 -1.89; In -2.20 -1.06 -0.55; O -0.99 -2.73 -0.08; In 0.43 -0.12 -2.95; O 1.76 -2.19 1.03; O 1.27 1.77 2.29; O -3.08 0.65 0.43; O 0.81 3.11 -0.10; O -0.01 -0.60 3.16; O 3.12 0.70 0.49; O 0.92 -2.12 -2.35; O 1.96 1.14 -2.62", "formation_energy_eV": {"r²SCAN": 2.48, "HSE06": 2.56, "DD-PBE0": 3.12, "HISS": 3.61, "HSE06, relaxed": 2.62}, "of_which_the_images'_correction_in_r²SCAN_eV": 0.2, "a_lower_form_one_hop_away": {"hop": "the vacancy moves", "barrier_in_r²SCAN_eV": 1.0, "formation_energy_eV": {"r²SCAN": 1.54, "HSE06": 1.5, "DD-PBE0": 2.07, "HISS": 2.44, "HSE06, relaxed": 1.53}}}, {"charge": "+1", "starting_structures": "4, of which 2 gave electrons to the conduction band", "trapped_electrons": {"of_the_highest_filled_level": "In with 3 O has 20% (and gains 0.47 e), In with 4 O has 7% (and gains 0.21 e), In with 5 O has 4% (and gains 0.17 e)", "closest_of_those_metals": "In–In at 3.30 Å, against 3.26 in the perfect film"}, "film's_change": {"furthest_move": "O by 0.26 Å", "bonds_broken": "1 Zn–O"}, "trapped_electrons'_Kohn–Sham_level_eV": {"r²SCAN": -0.9, "HSE06": -1.51, "DD-PBE0": -2.12, "HISS": -2.19, "HSE06, relaxed": -1.39}, "formation_energy_eV": {"r²SCAN": 3.49, "HSE06": 3.53, "DD-PBE0": 3.82, "HISS": 4.36, "HSE06, relaxed": 3.56}, "of_which_the_images'_correction_in_r²SCAN_eV": 0.1}, {"charge": "0", "starting_structures": "26, of which 2 gave electrons to the conduction band", "trapped_electrons": {"of_the_highest_filled_level": "In with 3 O has 13% (and gains 0.69 e), In with 4 O has 7% (and gains 0.35 e)", "closest_of_those_metals": "In–In at 3.03 Å, against 3.60 in the perfect film"}, "film's_change": {"furthest_move": "In by 0.45 Å"}, "atoms_within_3.5_Å_xyz": "In 0.33 0.05 -1.54; In -1.49 -0.91 0.69; In 1.53 -0.26 1.42; O -0.44 -0.67 2.66; O 1.23 1.67 2.12; O -2.94 0.66 0.41; O -0.94 -2.90 0.14; O 0.77 2.97 -0.23; O -1.24 0.88 -2.70; O 1.80 -2.31 1.04; O 0.79 -2.08 -2.25; O 3.17 0.65 0.40; O 1.87 0.91 -2.58", "trapped_electrons'_Kohn–Sham_level_eV": {"r²SCAN": -0.68, "HSE06": -1.3, "DD-PBE0": -1.91, "HISS": -1.89, "HSE06, relaxed": -1.29}, "formation_energy_eV": {"r²SCAN": 2.97, "HSE06": 2.81, "DD-PBE0": 2.81, "HISS": 3.3, "HSE06, relaxed": 2.81}}], "level_(+2/0)_from_the_conduction_edge_eV": {"r²SCAN": 0.25, "HSE06": 0.12, "DD-PBE0": -0.16, "HISS": -0.16, "HSE06, relaxed": 0.09}, "that_level_with_the_lower_forms_one_hop_away_eV": {"r²SCAN": 0.72, "HSE06": 0.65, "DD-PBE0": 0.37, "HISS": 0.43, "HSE06, relaxed": 0.64}, "stable_charge_at_the_conduction_edge,_before_any_hop": {"r²SCAN": "+2", "HSE06": "+2", "DD-PBE0": "0", "HISS": "0", "HSE06, relaxed": "+2"}, "those_methods_agree_on_it": false, "levels_with_every_charge_at_the_chosen_site_eV": {"(+2/+1)": {"r²SCAN": 1.01, "HSE06": 0.97, "DD-PBE0": 0.7, "HISS": 0.76, "HSE06, relaxed": 0.94}, "(+1/0)": {"r²SCAN": -0.51, "HSE06": -0.72, "DD-PBE0": -1.01, "HISS": -1.07, "HSE06, relaxed": -0.75}}, "correlation_energy_U_there,_the_second_electron's_level_less_the_first's_eV": {"r²SCAN": -1.52, "HSE06": -1.7, "DD-PBE0": -1.71, "HISS": -1.82, "HSE06, relaxed": -1.69}, "notes": ["At charge +2, the film doesn't go back once the defect is undone, but in r²SCAN stays 0.33 eV over where it began.", "In DD-PBE0 and HISS, the other charge is the stable one after that hop."], "note_on_the_runs": "A run of rough relaxations has up to four, with the time of all and the steps of the longest.", "run_times": ["rough r²SCAN relaxations of a search, in our DFT code, 25 runs (173 to 174 atoms): 55 to 518 s each on 8 vCPUs (AMD EPYC).", "relaxations with a learned potential, and not DFT, 2 runs (173 atoms): 5 to 7 s each on one shared H100.", "r²SCAN relaxation and single point, in our DFT code, 4 runs (173 to 174 atoms): 222 to 495 s each on 8 vCPUs (AMD EPYC, AMD EPYC 9755, Intel Xeon).", "single points in HSE06, DD-PBE0, HISS, with the search for lower states, in our DFT code (173 atoms): 45 s on one H100.", "HSE06 relaxation and single point, in our DFT code (173 atoms): 25 s on one H100.", "rough r²SCAN relaxations of a search, in our DFT code, 9 runs (173 to 174 atoms): 314 to 2,227 s each on 4 vCPUs (AMD EPYC, Intel Xeon).", "single points in HSE06, DD-PBE0, HISS, with the search for lower states, in our DFT code, 3 runs (173 to 174 atoms): 38 to 140 s each on one H200.", "HSE06 relaxation and single point, in our DFT code, 3 runs (173 to 174 atoms): 21 to 55 s each on one H200.", "the molecule O₂ in each method, in our DFT code (2 atoms): 76 s on one H200.", "r²SCAN force constants by finite differences, in our DFT code (174 atoms): 282 s on 8 vCPUs (AMD EPYC).", "rough r²SCAN relaxations of a search, in our DFT code (174 atoms): 12 s on one H200.", "r²SCAN relaxation and single point, in our DFT code (174 atoms): 16 s on one H200.", "single points in r²SCAN, HSE06, DD-PBE0, HISS, with the search for lower states, in our DFT code (174 atoms): 130 s on one H200.", "single points in HSE06, with the search for lower states, in our DFT code (174 atoms): 44 s on one H200."]}